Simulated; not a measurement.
{"material": "amorphous Al₉₀Sc₁₀ oxynitride with 27% N", "nominal_atomic_percent": {"Al": 38.77, "N": 15.37, "O": 41.56, "Sc": 4.31}, "how_its_cells_were_made": "The learned potential PET-MAD-S 1.6 cooled 6 melts of about 101 atoms (starting temperature 3400 to 4100 K) at 75 to 90 K/ps, with its pressure corrected to DFT's, to 45% of their starting temperature, and then to 300 K in a few ps. VASP, in r²SCAN+rVV10 without spin, then relaxed each glass's atoms and volume at 0 K. Springs kept the hot anions from pairing. So fast a quench leaves more disorder than a real glass has, and the composition may really crystallise or unmix.", "cell": "Number 1 of 6. One cell's values scatter about the glass's.", "atoms_in_the_cell": {"Al": 39, "N": 15, "O": 42, "Sc": 4}, "structure": {"method": "A learned potential's quench, last relaxed in r²SCAN+rVV10 by our DFT code.", "cubic_cell_side_angstrom": 10.345, "positions_angstrom": {"Al": [[8.9, 2.37, 9.56], [7.59, 8.88, 3.12], [5.15, 1.95, 6.87], [9.52, 7.6, 0.29], [8.74, 5.43, 2.09], [7.39, 4.93, 10.09], [3.78, 2.55, 2.66], [3.84, 4.55, 10.34], [0.25, 0.3, 3.76], [9.09, 8.45, 5.62], [3.65, 7.92, 3.98], [9.73, 10.12, 1.14], [9.09, 9.11, 8.48], [9.75, 6.05, 7.61], [9.57, 2.99, 6.36], [2.68, 9.26, 9.11], [0.81, 0.38, 6.74], [1.37, 3.56, 8.4], [8.74, 2.6, 1.8], [5.88, 9.51, 9.38], [5.5, 10.27, 2.19], [0.83, 4.15, 3.25], [5.61, 6.43, 8.8], [7.85, 1.57, 4.0], [6.42, 4.4, 3.56], [4.1, 8.21, 6.87], [7.06, 4.66, 6.84], [9.16, 5.38, 5.05], [3.3, 0.41, 4.77], [1.64, 6.33, 6.16], [3.52, 5.17, 3.93], [6.17, 6.77, 5.15], [2.23, 6.36, 8.8], [0.09, 4.7, 0.32], [4.25, 5.1, 6.9], [6.08, 9.75, 5.07], [2.61, 9.99, 1.83], [7.94, 0.68, 7.07], [2.23, 6.78, 1.21]], "N": [[1.07, 5.32, 7.82], [5.29, 6.71, 6.85], [2.91, 4.88, 5.69], [9.45, 9.86, 6.84], [0.06, 3.93, 4.92], [6.77, 0.22, 3.52], [7.22, 5.17, 5.08], [4.28, 9.2, 5.23], [1.48, 0.66, 5.03], [4.81, 6.51, 3.85], [7.29, 8.28, 4.97], [9.95, 3.98, 1.94], [3.82, 0.66, 2.87], [10.0, 6.84, 5.94], [8.91, 5.85, 0.33]], "O": [[0.78, 2.35, 7.11], [7.44, 9.82, 8.52], [0.88, 10.22, 2.14], [8.63, 8.77, 1.65], [5.53, 0.2, 0.46], [9.75, 9.1, 4.08], [4.03, 3.05, 1.01], [2.55, 7.43, 7.33], [0.03, 3.35, 9.53], [3.81, 1.82, 5.74], [2.8, 0.02, 0.14], [1.84, 10.16, 7.95], [8.49, 2.1, 7.94], [3.76, 5.92, 1.22], [5.67, 5.17, 10.3], [1.73, 5.33, 0.06], [7.82, 3.31, 0.24], [10.01, 9.28, 9.98], [1.9, 5.61, 3.01], [8.51, 1.8, 5.58], [6.99, 5.46, 2.25], [6.33, 0.7, 6.27], [5.22, 1.46, 8.5], [9.33, 1.3, 3.05], [2.38, 7.72, 9.93], [7.13, 5.48, 8.4], [9.28, 7.38, 8.67], [2.12, 7.48, 4.79], [7.42, 2.99, 3.05], [5.95, 8.54, 2.33], [9.12, 1.29, 0.57], [4.37, 9.15, 8.37], [2.88, 8.29, 2.37], [9.33, 6.25, 3.47], [5.51, 3.74, 6.89], [5.95, 7.76, 9.92], [3.89, 5.56, 8.69], [0.54, 7.33, 1.45], [8.87, 4.52, 6.98], [2.23, 3.05, 3.37], [4.74, 3.8, 3.53], [2.95, 3.21, 9.06]], "Sc": [[0.61, 7.45, 3.47], [5.51, 6.73, 1.56], [4.0, 1.6, 9.92], [1.98, 2.94, 5.42]]}}, "density": {"method": "The volume that VASP's r²SCAN+rVV10 gave after the learned potential's quench.", "known_error": "It was 4% from the measured density (root mean square) in 45 oxide glasses and dense films.", "g_per_cm3": 3.17}, "thermal_conductivity": {"method": "Calculated by the harmonic theory of Allen and Feldman, in r²SCAN+rVV10 without spin, by our plane-wave PAW DFT code. That relaxed the cell's atoms again at its volume, to 0.003 eV/Å, and found its force constants by perturbation theory, at 500 eV and Γ. They were interpolated to 4×4×4 wavevectors, with the long-ranged forces of the Born charges. A mode's diffusivity sums its couplings to the others by the heat flux, and we gave that sum's delta function a Gaussian's standard deviation of 1.6 meV, which is four spacings of the lower half of the modes. The modes have Bose–Einstein statistics, and the structure is frozen at every temperature. Anharmonicity, the long free paths of sound waves, any electrons' heat and a film's interfaces are left out.", "known_error": "It usually reads low, and it failed its check on films. For about 55 bulk oxide glasses at room temperature, it gave a median 0.8 of the measured value, and 0.65 to 1.1 for eight in ten. About a quarter of those were measured as diffusivities, which we multiplied by our own heat capacities. For 19 oxide and nitride films the median was 0.8 too, but that range was 0.5 to 1.6, and it predicted the changes between one laboratory's films no better than assuming none. In–Zn and In–Ga–Zn oxides read 0.45 to 0.75, and no oxide of Hf or Zr could be checked. Other temperatures are nearly unchecked, and the cold values can be much lower still, as Si₃N₄'s was at 100 K.", "cautions": ["Some of these results are doubtful; see the notes after them."], "at_300_k_w_per_m_k": 1.5, "along_x_y_and_z_at_300_k_w_per_m_k": [1.42, 1.42, 1.65], "by_temperature_w_per_m_k": {"100 K": 0.57, "150 K": 0.909, "200 K": 1.17, "250 K": 1.36, "300 K": 1.5, "400 K": 1.68, "500 K": 1.78, "600 K": 1.85}, "notes_on_the_results": {"cautions": ["In this cell, the Bragg reflections are near or over our limit for a glass, so there may be some crystalline order.", "In this cell, halving or doubling the Gaussian changes the value at 100 K by 10%."]}}, "dielectric_response": {"method": "Perturbation theory in r²SCAN+rVV10 by our DFT code, on a shifted 2×2×2 mesh, with the ions' part from the harmonic modes at Γ. One soft mode can dominate that part in a cell.", "known_error": "These weren't themselves checked against measurements. In 356 oxide cells both constants were a median 2% above those of a method in VASP, whose static constant erred by about 25% against measured oxides. That one was 1.6 to 1.8 times too high for five of nine films with much La or Zr, and only 0.4 to 0.6 of the four highest measured constants, those of Nb₂O₅, SrTa₂O₆, LaLuO₃ and a bismuth borate.", "electronic_dielectric_constant": 3.34, "static_dielectric_constant": 10.3, "mean_born_charges_e": {"Al": 2.7, "N": -2.31, "O": -2.01, "Sc": 3.48}}, "run_times": ["r²SCAN+rVV10 relaxation, perturbation theory with a field and Allen–Feldman sums in our DFT code (100 atoms): 378 s on 16 vCPUs (AMD EPYC)."]}